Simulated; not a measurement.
{"material": "amorphous SiO₂/largely crystalline HfO₂ with an oxide layer of 75% Pa and 25% B", "family": "dipole layers between amorphous silica and largely crystalline hafnia", "design": {"dopant": "B", "codopant": "Pa", "share": 75}, "added_cations_1e14_per_cm2": {"B": 1.81, "Pa": 5.44}, "method": "Learned potentials made this structure. NEP89 quenched the two films, and PET-MAD relaxed them, and then, with every mass set to 25 u, melted the middle of the stack at 5000 K, held it at 3200 K for 4.5 ps, cooled it to 1400 K in 9 ps and then to 100 K, and relaxed it. r²SCAN in our DFT code at 500 eV (PAW, Γ point, dipole correction) then relaxed it for up to 12 steps, towards 0.12 eV/Å. Atoms tagged 0 stayed where the potentials put them, and those tagged 2 moved as one body. The undoped stacks' and crystalline oxides' values were calculated beforehand in our DFT code, with the same PAW files. A threshold shift is the vacuum step of a blank, which is the same stack with a layer of HfO₂, less this stack's.", "check_against_measurements": {"summary": "This method missed its check against measured shifts twice. At first, against the stack with no layer, only three of La, Al, Y, Mg and Sc had the right sign, where four were asked. The blank was brought in after that, and Ti, Ta, Sr and three lanthanides were tried, the last with Y standing in for them in the melt. Differences between layers were then 0.32 V off (root mean square), where 0.25 was allowed and predicting no change gives 0.44. Against the blank, ten of the 11 shifts were too negative, and two of the three measured as positive weren't reproduced. The most negative shift was about twice the largest reported for it, and for the four new elements with negative measured shifts, differences were no better than predicting none. So the check supports a large change's direction, and not its size. Most measured doses are unknown, and two values are inferred from abstracts. The other elements, and the gap, thickness and energy, are unchecked.", "properties": {"threshold shift": {"bar": "missed, with differences between layers 0.32 V off, where 0.25 was allowed and predicting no change gives 0.44, and two of three measured positive shifts not reproduced", "least_change_taken_as_resolved": "0.75 V"}}}, "limits": "There is no silicon channel, gate metal or fixed charge, and the layer was put at the interface by hand. The potentials have no explicit long-range electrostatics. PET-MAD's energies favour large dipoles more than r²SCAN's do, so it probably exaggerates differences between layers. The slab's free faces can set its gap. The melt's height is fixed by an assumed volume for each oxide, which the added thickness mostly repeats.", "zero_of_the_shifts": "The blank only adds HfO₂ to HfO₂, which should shift nothing, yet its vacuum step lies 0.26 ± 0.05 V from that of the stack with no layer, for an unknown cause. So the zero of these shifts is unsure by about that much, and those from the blank were mostly more negative than the measured ones. This layer's mean shift is negative from the blank and positive from the stack with no layer, so the calculation doesn't show which way it moves a threshold.", "cells": 126, "threshold_shift_V": {"mean": -0.244, "standard_error": 0.064}, "added_thickness_angstrom": {"mean": 3.013, "standard_error": 0.023}, "slab_gap_r2SCAN_plus_HSE06_opening_eV": {"mean": 4.138, "standard_error": 0.034}, "energy_per_cation_from_crystalline_oxide_eV": {"mean": 0.195, "standard_error": 0.03}, "single_cells_shifts_V": [1.38, -1.64, -1.56, -0.32, 0.29, 0.17, -0.41, -0.75, -0.25, 0.31, -2.1, 0.58, 0.41, 0.02, -0.14, 1.05, -0.81, -1.43, -2.06, 0.71, -0.14, -1.38, 0.22, -0.32, -0.4, -0.84, 0.14, 0.58, 0.45, -2.25, -0.66, 0.12, -0.11, 0.26, -0.61, -0.67, -0.29, 0.05, -0.65, 0.63, -1.17, 0.36, -0.67, 0.48, -0.23, 0.45, 0.31, -0.15, -0.47, -0.52, 0.09, 0.2, 0.64, 0.46, -0.0, -0.97, 0.19, 0.02, -1.12, -0.56, -0.19, -0.58, 0.11, -0.29, 0.23, -0.6, -0.64, -0.22, -0.57, 1.2, 0.86, 0.32, -0.17, -0.95, -0.46, -0.3, -0.68, 0.11, 0.21, -0.29, -0.91, 0.04, -0.01, -1.15, -1.61, -0.59, -0.43, -1.17, -0.4, -0.82, 0.68, 0.51, 0.39, 0.65, -0.6, 0.57, -0.92, -2.1, 0.01, -0.24, 0.07, 0.19, 0.15, 0.94, -0.43, 0.39, 0.18, -0.51, 0.2, -1.69, -0.17, -0.22, 0.81, 0.49, -0.78, 0.26, -1.24, -1.08, -0.26, -0.45, 0.77, -0.85, -1.05, 0.17, -0.05, -0.48], "report": "Means over 126 cells, each ± its standard error. Learned potentials melted, quenched and relaxed them, and r²SCAN relaxed their middles further.\nLeft out: 2 because the gap was under 0.2 eV.\nThreshold shift from the blank: −0.24 ± 0.06 V. Single cells scatter by 0.71 V, with quartiles of −0.65, −0.20 and +0.23 V.\nThat is a dipole of −0.09 ± 0.02 D for each added cation, counted positive where the hafnia's side is positive.\nFrom the stack with no layer, the shift would be +0.02 ± 0.07 V. The check against measurements didn't settle which zero is better. The two zeros give opposite signs here.\nFormal ionic charges on the same atoms, with no electronic screening, would give −0.55 ± 0.36 V from the blank.\nIn 4 of the cells, HSE06 at fixed atoms moves the shift by −0.04 ± 0.04 V. That isn't included.\nNo measured shift was compared for B.\nNo measured shift was compared for Pa.\nB: effective coordination number 3.0, with B–O bonds of 1.38 Å. Of its oxygens, 31% also bind Si and 46% Hf. Its depths have a standard deviation of 2.1 Å.\nPa: effective coordination number 5.3, with Pa–O bonds of 2.18 Å. Of its oxygens, 27% also bind Si and 60% Hf. Its depths have a standard deviation of 2.0 Å.\nAgainst the stack with no layer, Si–O–Si bridges change by −1.8 ± 0.2 a cell, and oxygens on just one Si by +3.7 ± 0.4. Against the blank, whose HfO₂ itself opens about two bridges, they change by +0.3 ± 0.2 and −0.4 ± 0.4.\nThickness added to the stack with no layer: +3.01 ± 0.02 Å. The melt was held 2.98 Å taller, by an assumed 41.1 Å³ for each added cation with its oxygen, so this thickness mostly repeats an input.\nGap of the whole slab: 4.14 ± 0.03 eV, against 5.09 in the blank. It is r²SCAN's mean of 2.71 eV, plus the 1.43 eV that HSE06 adds in 4 of the cells.\nIn r²SCAN the highest filled state lies 92% on O, with 39% in the two unmelted outer layers. In r²SCAN the lowest empty state lies 89% on Pa, 11% on O, with 0% in the two unmelted outer layers. A state's shares are as our DFT code divides it among the atoms, and another division would give other shares.\nEnergy to take in a cation from B₂O₃ (space group 152, relaxed in r²SCAN in VASP) and Pa₂O₅ (space group 15, relaxed in r²SCAN in VASP): +0.19 ± 0.03 eV. It includes what the fast quench leaves in the glass.\nr²SCAN's root mean square force on the melted atoms was 0.33 eV/Å before it relaxed them. The largest force left in a cell has a median of 0.11 eV/Å, and is at most 2.32.", "run_times": ["melt and quench of 2 cells with the learned potential PET-MAD, 64 runs (170 atoms): 2,174 to 5,826 s each on 4 vCPUs (AMD EPYC, Intel Xeon).", "r²SCAN relaxation in our DFT code, 128 runs (170 atoms): 224 to 2,794 s each on 16 vCPUs (AMD EPYC, Intel Xeon).", "HSE06 single point in our DFT code, 4 runs (170 atoms): 547 to 1,471 s each on 16 vCPUs (AMD EPYC, Intel Xeon)."]}